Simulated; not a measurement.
{"formula": "Cs3RbAg2As2", "space_group": "Pm", "property": "refractive index and optical absorption", "method": {"name": "r²SCAN+rVV10 by independent particles, moved to HSE06's gap, without excitons, local fields, phonons or spin–orbit coupling", "program": "dft", "known_error": "In our tests on 54 crystals with direct gaps over 1.2 eV, it missed the refractive index measured below the gap by 3% on average, while Abbe numbers were about a quarter too high, and absorption near the edge was often only half the measured."}, "notes": ["The onsets share the error of HSE06's gap. In our tests on 80 compounds of Cu or Ag, HSE06 missed the measured gap by 0.35 eV on average, and was usually too narrow.", "The remaining notes are on the crystal's structure and ground state.", "The gap in r²SCAN+rVV10 is typically 20 to 30% too narrow, by our tests."], "caution": "Some of these results are doubtful; see the notes after them.", "values": {"refractive_index_at_long_wavelengths": 2.58, "electronic_permittivity": 6.65, "refractive_index_at_589_nm": 3.21, "refractive_index_at_589_nm_by_polarisation": {"at 34° from a": 2.65, "at 51° from c": 3.42, "along b": 3.5}, "birefringence_at_long_wavelengths": 0.337, "birefringence_at_589_nm": 0.855, "abbe_number": null, "onset_of_direct_absorption_at_1_per_μm_eV": 1.87, "onset_above_band_gap_eV": 0.26, "onset_of_direct_absorption_at_10_per_μm_eV": 2.33, "direct_absorption_at_589_nm_per_μm": 1.8, "efficiency_of_an_ideal_solar_cell_0.5_μm_thick_by_direct_absorption_percent": 22.7}, "structure": {"cell": {"a": 6.64, "b": 6.289, "c": 6.959, "beta": 106.84}, "sites": [["Cs", "1a", 0, 0, 0], ["Cs", "1a", 0.352, 0, 0.6657], ["Cs", "1b", 0.0766, 0.5, 0.3624], ["Rb", "1b", 0.7303, 0.5, 0.6927], ["Ag", "2c", 0.5393, 0.2489, 0.1854], ["As", "1a", 0.7804, 0, 0.4351], ["As", "1b", 0.3092, 0.5, 0.9301]], "relaxed_in": "r²SCAN+rVV10", "starting_structure": "a calculated one from the Open Quantum Materials Database"}, "ground_state": {"method": "r²SCAN+rVV10", "program": "dft", "energy_above_hull_meV_per_atom": 4, "magnetic_order": "none"}, "notes_on_the_results": {"notes": ["Every transition is moved up by 0.36 eV, which makes the least direct gap 1.61 eV, as in HSE06. That is also its band gap.", "The transition across r²SCAN+rVV10's least direct gap, at Γ, is weak: its Kane energy 2|p|²/m is 0.27 eV, as a mean over polarisations. The first transition at that point whose mean Kane energy is 1 eV or more lies 0.53 eV higher.", "Some polarisation reaches 1 per μm at 1.67 eV, and at 2.13 eV all of them do, a spread of 0.46 eV. The first polarisation lies at 31° from a and the last along b, 90° apart.", "Up to 9 eV, the mean ε₂, smoothed by 0.1 eV, has a peak of 11 at 3.4 eV.", "Light of 589 nm lies above the direct gap, so the index there is the real part of a complex one, which we haven't tested and which can change fast with the wavelength. The mean index rises by 0.3369 from 656 to 486 nm, for an Abbe number of 6.6, which doesn't count, since the crystal absorbs at or near those wavelengths.", "Sunlight (AM1.5G) offers 25.0 mA/cm² above the band gap of 1.61 eV, of which a film 500 nm thick on a mirror, with no reflection at its front, absorbs 18.8. With only the radiative loss of a perfect absorber with that gap, a film's efficiency would be 22.7%."]}, "run_times": {"this_property": ["HSE06 single point with band energies (8 atoms, 64 k-points, bands at 1 k-point): 27 s on 16 vCPUs (Intel Xeon).", "r²SCAN+rVV10 single point with independent-particle optics (8 atoms, 72 k-points, 36-point k-mesh for the optics, 100 bands, k·p interpolation between the k-points): 60 s on 4 vCPUs (Intel Xeon).", "r²SCAN+rVV10 single point with independent-particle optics (8 atoms, 72 k-points, 1 k-point for the optics, 14 empty bands): 46 s on 4 vCPUs (Intel Xeon).", "Together these used 14 vCPU-minutes."]}}